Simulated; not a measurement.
{"formula": "Ca5MnP4", "space_group": "Cm", "property": "magnetic ground state among collinear orders", "method": {"name": "r²SCAN", "program": "dft", "known_error": "On insulators without a U in our tests, it told rightly whether a magnet has a net moment or is an antiferromagnet in 124 of 135, missed measured ordered moments by 0.4 μB on average, and gave an order to 9 of 22 that really have none. Its competing phases and elements may have used any of our builds. Put on one zero, their energies agreed within 0.13 meV per atom in nine of ten, but about one magnetic run in fifty ended in another state."}, "notes": ["The moments are spins alone, and a site's is that within a sphere whose radius is about 0.4 of its atom's shortest bond."], "caution": "Some of these results are doubtful; see the notes after them.", "values": {"magnetic_order": "antiferromagnetic", "kind_of_order_is_decided_in_this_method": true, "net_moment_μB_per_formula_unit": 0.0, "site_moments_μB": {"Mn": [4.02, -4.02]}, "list_of_orders": [{"order": "the ground state's order (spins opposed in all of the Mn–Mn pairs at 4.23 Å, none at 7.24 Å and half at 8.34 Å)", "energy_meV_per_magnetic_atom": -66}, {"order": "spins opposed in all of the Mn–Mn pairs at 4.23 Å, all at 7.24 Å and half at 8.34 Å", "energy_meV_per_magnetic_atom": -65}, {"order": "spins opposed in none of the Mn–Mn pairs at 4.23 Å, all at 7.24 Å and all at 8.34 Å", "energy_meV_per_magnetic_atom": -4.8}, {"order": "spins opposed in none of the Mn–Mn pairs at 4.23 Å, none at 7.24 Å and all at 8.34 Å", "energy_meV_per_magnetic_atom": -3.8}, {"order": "parallel spins", "energy_meV_per_magnetic_atom": 0}]}, "structure": {"cell": {"a": 16.118, "b": 4.218, "c": 7.251, "beta": 92.06}, "sites": [["Ca", "2a", 0, 0, 0], ["Ca", "2a", 0.0786, 0, 0.4904], ["Ca", "2a", 0.2328, 0, 0.8477], ["Ca", "2a", 0.4344, 0, 0.6475], ["Ca", "2a", 0.8263, 0, 0.3218], ["Mn", "2a", 0.6303, 0, 0.1444], ["P", "2a", 0.2041, 0, 0.2357], ["P", "2a", 0.4816, 0, 0.2786], ["P", "2a", 0.5981, 0, 0.8017], ["P", "2a", 0.8468, 0, 0.7522]], "relaxed_in": "r²SCAN", "starting_structure": "a calculated one from the Open Quantum Materials Database"}, "ground_state": {"method": "r²SCAN", "program": "dft", "energy_above_hull_meV_per_atom": 52}, "notes_on_the_results": {"notes": ["By their coarse meshes of k-points, the list's energies can be several meV off.", "Spins are opposed in all of the Mn–Mn pairs at 4.22 Å. The spins form alternating (110) layers, 4.1 Å apart.", "This is the lowest state found from six collinear starts. The list's distances and energies, per Mn, are from rougher runs with fewer k-points, on the structure relaxed from parallel spins. With the two compared states relaxed and with the full k-points, this state lies 69 meV per Mn below parallel spins. The list leaves out further states, from −2.2 up.", "Without a U, the gap in r²SCAN of a compound with moments on an open d shell can be several times too narrow."]}}